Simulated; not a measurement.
{"formula": "SrWON2", "space_group": "Pmc2_1", "property": "phonon spectrum", "method": {"name": "harmonic phonons by finite displacements in r²SCAN", "program": "Our DFT code for the forces and phonopy 4.13 for the interpolation, with our own scripts for the force constants and sums", "known_error": "In our tests of r²SCAN, 11 of 136 crystals with a measured structure had an imaginary mode, and in 7 crystals whose lowest mode was at 20i to 73i cm⁻¹, VASP's lay within 9 cm⁻¹ of it."}, "notes": ["The force constants are from frozen waves at 8 distinct wavevectors, on a superlattice that is at least 7 Å across.", "The LO–TO splitting is from Born charges and ε∞ found by perturbation theory in our DFT code with r²SCAN.", "The optical frequencies at Γ are without the shift of the longitudinal modes.", "The zone's boundary is listed only where a wave doubles the cell.", "The dispersion's lines are in the reciprocal axes of the conventional cell, and run from Γ up to the wave that doubles the primitive cell. A point with * is interpolated, which is least sure for the lowest branches, and can make a real mode imaginary. At ζ = 0 the longitudinal modes have their shift for that direction. On a superlattice under 10 Å across, a low mode with * can be off by half or more, as one was in our test of HfVGe.", "A negative frequency is an imaginary one.", "Wavevectors q are in the reciprocal axes of the conventional cell.", "The values leave out spin–orbit coupling."], "caution": "Some of these results are doubtful; see the notes after them.", "structure": {"cell": {"a": 3.885, "b": 5.75, "c": 5.808}, "sites": [["Sr", "2a", 0, 0.2293, 0], ["W", "2b", 0.5, 0.2732, 0.4899], ["O", "2b", 0.5, -0.0063, 0.3125], ["N", "2a", 0, 0.2454, 0.5448], ["N", "2b", 0.5, 0.5124, 0.7653]], "relaxed_in": "r²SCAN", "starting_structure": "a calculated one from the Open Quantum Materials Database"}, "values": {"has_imaginary_modes": true, "most_imaginary_frequency_cm-1": -242, "most_imaginary_at": "Γ", "highest_frequency_cm-1": 1056, "optical_frequencies_at_gamma_cm-1": [-242, -144, 83, 114, 116, 125, 140, 147, 153, 188, 217, 281, 294, 315, 343, 348, 383, 385, 391, 448, 471, 503, 607, 608, 628, 878, 1026], "highest_longitudinal_frequency_at_gamma_cm-1": 1056, "frequencies_at_zone_boundary_cm-1": {"q = (0, 1/2, 0)": [-186, -151, 58, 95, 107, 110, 120, 121, 140, 156, 168, 173, 194, 200, 241, 254, 340, 353, 380, 384, 387, 399, 460, 474, 556, 584, 644, 748, 876, 1054], "q = (0, 1/2, 1/2)": [-178, -178, 98, 98, 115, 115, 119, 119, 158, 158, 175, 175, 185, 185, 276, 276, 352, 352, 368, 368, 381, 381, 480, 480, 569, 569, 627, 627, 992, 992], "q = (0, 0, 1/2)": [-171, -171, 61, 61, 105, 105, 123, 123, 144, 144, 177, 177, 200, 200, 234, 234, 356, 356, 370, 370, 392, 392, 487, 487, 571, 571, 638, 638, 1003, 1003], "q = (1/2, 0, 0)": [51, 63, 83, 107, 110, 115, 129, 142, 143, 154, 173, 182, 198, 210, 280, 321, 328, 359, 399, 408, 435, 470, 510, 514, 537, 588, 684, 844, 932, 1043], "q = (1/2, 1/2, 0)": [91, 97, 105, 110, 123, 136, 136, 138, 168, 183, 188, 198, 240, 241, 244, 270, 308, 330, 368, 428, 468, 484, 503, 518, 574, 596, 692, 841, 930, 1050], "q = (1/2, 1/2, 1/2)": [93, 93, 107, 107, 116, 116, 145, 145, 150, 150, 189, 189, 245, 245, 291, 291, 383, 383, 391, 391, 421, 421, 531, 531, 568, 568, 750, 750, 1006, 1006], "q = (1/2, 0, 1/2)": [103, 103, 106, 106, 123, 123, 153, 153, 180, 180, 186, 186, 229, 229, 250, 250, 328, 328, 390, 390, 470, 470, 516, 516, 579, 579, 757, 757, 1008, 1008]}, "dispersion_cm-1": {"(ζ, 0, 0)": {"ζ = 0": [-144, 0, 0, 0, 83, 114, 116, 125, 133, 139, 147, 188, 217, 281, 294, 315, 343, 348, 376, 385, 391, 448, 458, 471, 503, 608, 628, 846, 878, 1026], "ζ = 1/4*": [69, 72, 79, 108, 119, 127, 130, 137, 141, 148, 163, 183, 215, 226, 255, 307, 320, 348, 361, 381, 453, 455, 485, 499, 533, 609, 646, 860, 892, 1037], "ζ = 1/2": [51, 63, 83, 107, 110, 115, 129, 142, 143, 154, 173, 182, 198, 210, 280, 321, 328, 359, 399, 408, 435, 470, 510, 514, 537, 588, 684, 844, 932, 1043]}, "(0, ζ, 0)": {"ζ = 0": [-242, -144, 0, 0, 0, 83, 114, 116, 125, 147, 153, 158, 188, 217, 285, 294, 315, 348, 383, 385, 391, 440, 458, 486, 503, 607, 628, 739, 878, 1056], "ζ = 1/4*": [-218, -146, 39, 64, 69, 103, 108, 119, 133, 155, 158, 163, 180, 219, 274, 279, 323, 360, 361, 385, 389, 428, 458, 479, 528, 599, 636, 743, 877, 1055], "ζ = 1/2": [-186, -151, 58, 95, 107, 110, 120, 121, 140, 156, 168, 173, 194, 200, 241, 254, 340, 353, 380, 384, 387, 399, 460, 474, 556, 584, 644, 748, 876, 1054]}, "(0, 0, ζ)": {"ζ = 0": [-242, -144, 0, 0, 0, 86, 114, 116, 126, 139, 153, 158, 188, 217, 281, 294, 317, 343, 383, 383, 391, 448, 471, 484, 503, 607, 608, 639, 975, 1026], "ζ = 1/4*": [-218, -148, 32, 58, 69, 95, 115, 115, 137, 145, 158, 169, 189, 204, 272, 272, 335, 347, 372, 379, 381, 429, 479, 486, 531, 598, 620, 642, 984, 1020], "ζ = 1/2": [-171, -171, 61, 61, 105, 105, 123, 123, 144, 144, 177, 177, 200, 200, 234, 234, 356, 356, 370, 370, 392, 392, 487, 487, 571, 571, 638, 638, 1003, 1003]}}, "density_of_states": {"bin_width_cm-1": 100, "percent_of_modes": [8, 30, 13, 13, 10, 9, 4, 2, 1, 3, 3], "percent_imaginary": 2.4}, "mean_frequency_cm-1": null, "zero_point_energy_meV_per_atom": null, "vibrational_entropy_J_per_K_mol_atoms": null, "isochoric_heat_capacity_J_per_K_mol_atoms": null}, "ground_state": {"method": "r²SCAN", "program": "our DFT code", "energy_above_hull_meV_per_atom": 30, "magnetic_order": "none"}, "notes_on_the_results": {"notes": ["There are imaginary modes at 4 of the 8 wavevectors that were calculated. The lowest calculated mode is 242i cm⁻¹ at Γ. It has 46% of its kinetic energy on N, 28% on O and 25% on W, and moves the atoms mostly along a. N moves furthest. So the crystal would distort at 0 K, unless zero-point motion prevents it. Heat can make such a structure stable, which harmonic phonons can't show.", "The sums over the modes don't count as values, since they need every mode to be real. With every imaginary mode, which is 2.4% of all, taken as a real one of the same size, the sums over the zone give a mean frequency of 346 cm⁻¹, a zero-point energy of 64.4 meV per atom, and at 298 K an entropy of 22.3 and a heat capacity of 19.3 J/(K·mol of atoms).", "The remaining notes are on the crystal's structure and ground state.", "The crystal lies 30 meV per atom above another structure of this formula, one from OQMD in space group P1.", "At its size, the gap in r²SCAN is typically 20 to 40% too narrow, by our tests, and can be under half the real one."]}, "run_times": {"this_property": ["Our DFT code, r²SCAN single point (10 atoms, 384 k-points): 20 s on 4 vCPUs (Intel Xeon).", "Our DFT code, r²SCAN single point, 82 runs: from 11 s (10 atoms, 384 k-points) to 54 s (20 atoms, 192 k-points) on 16 vCPUs (Intel Xeon), summing to 36 min.", "Our DFT code, r²SCAN DFPT permittivity and Born charges with their ground state (10 atoms, 160 k-points, further k-points of its own for the field's response): 32 s on 16 vCPUs (Intel Xeon).", "phonopy, phonon spectrum and thermal properties from given force constants (10 atoms): 3 s on 4 vCPUs (AMD EPYC).", "phonopy, phonon density of states from given force constants (10 atoms): 2 s on 4 vCPUs (AMD EPYC).", "phonopy, phonon dispersion from given force constants (10 atoms): 2 s on 4 vCPUs (AMD EPYC).", "Together these used 9.7 vCPU-hours."]}}